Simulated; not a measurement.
{"material": "an amorphous solid of 4.7% H, 51.9% N, 43.4% Si by atoms, at 2.8 g/cm³", "nominal_atomic_percent": {"H": 4.7, "N": 51.9, "Si": 43.4}, "how_its_cells_were_made": "Learned potentials (NEPs) cooled 6 melts of about 102 atoms (starting temperature 4000 K) at 8.8 to 35 K/ps, at the stated density. Of several coolings of each, the amorphous one of lowest energy was annealed by the learned potential PET-MAD. The amorphous ones were 4 from NEP89 and 2 from the NEP fitted to PBEsol. VASP, in r²SCAN+rVV10 without spin, then relaxed each glass's atoms at 0 K. Springs hindered gas molecules from forming while it was hot. The density is an input. So fast a quench leaves far more dangling bonds than a real film has, and the composition may really crystallise or unmix.", "cells": 6, "density": {"method": "It's an input.", "g_per_cm3": 2.8}, "pressure": {"method": "The static pressure at that density, in r²SCAN+rVV10 by our DFT code.", "known_error": "It was within 1.5 GPa of VASP's in 19 films. It depends on the quench, and isn't a prediction of a deposited film's stress.", "gpa": -5.8}, "thermal_conductivity": {"method": "Calculated by the harmonic theory of Allen and Feldman, in r²SCAN+rVV10 without spin, by our plane-wave PAW DFT code. That relaxed each cell's atoms again at its volume, to 0.003 eV/Å, and found its force constants by perturbation theory, at 500 eV and the k-point (¼, ¼, ¼). They were interpolated to 4×4×4 wavevectors, with the long-ranged forces of the Born charges. A mode's diffusivity sums its couplings to the others by the heat flux, and we gave that sum's delta function a Gaussian's standard deviation of 1.7 to 1.8 meV, which is four spacings of the lower half of the modes. The modes have Bose–Einstein statistics, and the structure is frozen at every temperature. Anharmonicity, the long free paths of sound waves, any electrons' heat and a film's interfaces are left out.", "known_error": "It failed its check, and can read far too low. For 17 films of silicon nitride, silicon and carbon at room temperature, it gave a median 0.7 of the measured value, and 0.4 to 1.0 for eight in ten. It told them apart no better than one constant does. Hydrogenated silicon came out at a third of the measured value, and a bulk diamond-like carbon at under a tenth. Three carbon films read 0.8 to 1.5 at room temperature, and 0.4 to 0.9 at 100 K.", "numerical_tests": "In tests on ten networks' cells, more k-points moved the value at 300 K by 1% or less, and the Born charges' forces by up to 3%. Twice the atoms raised silicon's by 11%. VASP's force constants, with our own sum, agreed within about 1% in one cell.", "cautions": ["Some of these results are doubtful; see the notes after them."], "at_300_k_w_per_m_k": 1.29, "its_standard_error_over_the_cells": 0.02, "by_cell_at_300_k_w_per_m_k": {"1": 1.26, "2": 1.27, "3": 1.27, "4": 1.38, "5": 1.31, "6": 1.27}, "thermal_diffusivity_at_300_k_mm2_per_s": 0.645, "by_temperature_w_per_m_k": {"100 K": 0.48, "150 K": 0.775, "200 K": 1.0, "250 K": 1.17, "300 K": 1.29, "400 K": 1.46, "500 K": 1.56, "600 K": 1.62}, "notes_on_the_results": {"cautions": ["In every cell, halving or doubling the Gaussian changes the value at 100 K by 16 to 23%."]}}, "minimum_thermal_conductivity": {"method": "Cahill and Pohl's formula, for comparison, with the speeds of sound from Voigt's averages of VASP's r²SCAN+rVV10 elastic constants. For those a learned potential proposed how the ions follow a strain.", "known_error": "For 17 films, the value at 300 K was a median 0.75 of the measured one, and 0.55 to 1.5 for eight in ten. It told them apart no better than one constant does.", "longitudinal_and_transverse_speeds_km_per_s": [9.68, 5.77], "at_300_k_w_per_m_k": 1.5, "at_high_temperature_w_per_m_k": 2.3}, "thermodynamics": {"method": "Our harmonic sums over the same r²SCAN+rVV10 modes of our DFT code, at constant volume.", "known_error": "They weren't checked against measurements. They leave out anharmonicity, expansion, the glass transition and the configurational entropy.", "heat_capacity_j_per_g_k": {"100 K": 0.165, "150 K": 0.324, "200 K": 0.474, "250 K": 0.606, "300 K": 0.716, "400 K": 0.88, "500 K": 0.986, "600 K": 1.06}, "vibrational_entropy_at_300_k_j_per_k_and_mole_of_atoms": 10.2, "zero_point_energy_mev_per_atom": 112.0}, "vibrations": {"method": "Our sums over the same harmonic r²SCAN+rVV10 modes and Allen–Feldman diffusivities of our DFT code, with the cells pooled. A participation ratio is 1 where all atoms share a mode's energy equally.", "known_error": "They weren't checked against measurements. In four cells of various glasses, VASP's wavenumbers agreed within about 5 cm⁻¹ (root mean square). So small a cell describes the lowest band poorly, and overstates a localised mode's participation ratio.", "columns": ["per cent of the modes", "their mean diffusivity in mm²/s", "per cent of the conductivity at 300 K", "their mean participation ratio at Γ", "per cent of the infrared intensity at Γ, by the Born charges of every cell"], "by_wavenumber_per_cm": {"0 to 200": [7.2, 1.421, 27.4, 0.44, 0.5], "200 to 400": [25.8, 0.733, 44.0, 0.48, 3.3], "400 to 600": [21.4, 0.514, 19.8, 0.45, 12.8], "600 to 800": [18.1, 0.238, 5.3, 0.3, 32.7], "800 to 1000": [19.0, 0.218, 3.0, 0.23, 42.0], "1000 to 1200": [6.3, 0.199, 0.6, 0.11, 6.6], "1200 to 1400": [0.5, 0.008, 0.0, 0.02, 0.6], "1400 to 1600": [0.1, 0.057, 0.0, 0.01, 0.4], "2000 to 2200": [0.3, 0.001, 0.0, 0.01, 0.3], "2200 to 2400": [0.9, 0.0, 0.0, 0.01, 0.4], "3000 to 3200": [0.1, 0.002, 0.0, 0.01, 0.2], "3200 to 3400": [0.1, 0.002, 0.0, 0.01, 0.2], "3400 to 3600": [0.2, 0.0, 0.0, 0.01, 0.0]}}, "dielectric_response": {"method": "Perturbation theory in r²SCAN+rVV10 by our DFT code, on a shifted 2×2×2 mesh, with the ions' part from the harmonic modes at Γ. One soft mode can dominate that part in a cell, so these are medians over every cell.", "known_error": "These weren't checked against measurements, and defect levels in a quenched cell's gap can inflate them. In 16 cells the electronic constant was a median 7% above that of a method in VASP, and the static one 11%.", "electronic_dielectric_constant": 4.58, "static_dielectric_constant": 9.02, "mean_born_charges_e": {"H": -0.27, "N": -2.55, "Si": 3.08}}, "run_times": ["melt and quenches on learned NEPs in LAMMPS, and an anneal on PET-MAD-S 1.6, 6 runs (102 to 103 atoms): 4,319 to 5,663 s each on 4 vCPUs (AMD EPYC).", "r²SCAN+rVV10 relaxation, perturbation theory with a field and Allen–Feldman sums in our DFT code, 6 runs (102 to 103 atoms): 628 to 700 s each on 16 vCPUs (AMD EPYC)."]}